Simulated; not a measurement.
{"series": "On SnF₄(001), one Sn atom takes one OH after another", "what_changes": "their number", "about": "These values are gathered from the members' own records, and the series may have further members that aren't given here. A pair of members is compared in the methods that have both. The methods disagree on it if two put it in opposite orders, each by more than any stated margin, and it's otherwise too close to tell if one is within that margin. Signs are counted likewise. A percentage is null where the mean size is within the margin. Agreement between methods doesn't show that they're right.", "quantities": [{"quantity": "the energy to take up the last ligand from its acid, in eV", "methods_and_checks": ["A model of a step in thermal atomic layer etching. Materials and reagents are varied systematically, so this pair needn't be a known or workable etch. Each value is the energy of its equation's right side less the left, so a large positive one is a very unfavourable step. What isn't in square brackets is a gas. Each gas is the one written molecule, though some would condense or form dimers, as those of Al and Ga do strongly. Plane-wave PAW DFT, with no zero-point terms. Learned potentials proposed the structures, r²SCAN+rVV10 converged them, and any other method is a single point on those. RPBE has no dispersion term, so can put a state that dispersion binds, as it does a large adsorbed molecule, far too high. This sort missed our check against the temperatures at which chlorosilanes and TiCl₄ begin to etch fluoride powders, which tests only an order. Over 17 cases, the energy of an atom's whole removal from one flat face in r²SCAN+rVV10 put 28 of 38 like pairs (74%) in the measured order, where the mark was 75% and chance gives 50%. Those cases rest on seven slabs, and no other ligand or sort of surface was tested. With two or more ligands on the atom, one search alone can miss a far lower form. "], "members": [{"member": "1", "note": "[surface] + H₂O → [Sn with 1 OH] + HF.", "r²SCAN+rVV10": -0.07, "HSE06-D3(BJ)": -0.12, "rev-vdW-DF2": -0.12, "RPBE": 0.0, "ωB97M-V": -0.11}, {"member": "2", "note": "[Sn with 1 OH] + H₂O → [Sn with 2 OH] + HF.", "r²SCAN+rVV10": -0.02, "HSE06-D3(BJ)": -0.08, "rev-vdW-DF2": -0.06, "RPBE": 0.05, "ωB97M-V": -0.06}, {"member": "3", "note": "[Sn with 2 OH] + H₂O → [Sn with 3 OH] + HF. With 3 OH, 1 OH lies under the surface, and no way there was calculated. So that state's energy isn't that of binding on top.", "r²SCAN+rVV10": 0.01, "HSE06-D3(BJ)": -0.1, "rev-vdW-DF2": -0.13, "RPBE": -0.12, "ωB97M-V": -0.01}, {"member": "4", "note": "[Sn with 3 OH] + H₂O → [Sn with 4 OH] + HF. With 3 OH, 1 OH lies under the surface, and no way there was calculated. So that state's energy isn't that of binding on top. On the surface SnH₄O₄F₂ is held as an anion, with a Bader charge of -1.2. With 4 OH, 2 OH lie under the surface, and no way there was calculated. So that state's energy isn't that of binding on top. Its own record lists a doubt.", "r²SCAN+rVV10": 0.03, "HSE06-D3(BJ)": -0.08, "rev-vdW-DF2": -0.12, "RPBE": -0.14, "ωB97M-V": 0.01}], "agreement": {"margin": 0.03, "all methods but RPBE": {"on_each_member's_sign": {"agree": 1, "disagree": 0, "too_close_to_tell": 3}, "on_each_pair's_order": {"agree": 1, "disagree": 2, "too_close_to_tell": 3}}, "all methods": {"on_each_member's_sign": {"agree": 0, "disagree": 1, "too_close_to_tell": 3}, "on_each_pair's_order": {"agree": 1, "disagree": 4, "too_close_to_tell": 1}}, "HSE06-D3(BJ) against r²SCAN+rVV10": {"on_each_member's_sign": {"agree": 1, "disagree": 0, "too_close_to_tell": 3}, "on_each_pair's_order": {"agree": 2, "disagree": 0, "too_close_to_tell": 4}, "mean_difference": -0.0825, "mean_absolute_difference_as_percent_of_the_mean_size": 253.8, "mean_absolute_difference_in_changes_between_members_as_percent_of_their_mean_size": 69.7}, "rev-vdW-DF2 against r²SCAN+rVV10": {"on_each_member's_sign": {"agree": 1, "disagree": 0, "too_close_to_tell": 3}, "on_each_pair's_order": {"agree": 1, "disagree": 1, "too_close_to_tell": 4}, "mean_difference": -0.095, "mean_absolute_difference_as_percent_of_the_mean_size": 292.3, "mean_absolute_difference_in_changes_between_members_as_percent_of_their_mean_size": 127.3}, "ωB97M-V against r²SCAN+rVV10": {"on_each_member's_sign": {"agree": 1, "disagree": 0, "too_close_to_tell": 3}, "on_each_pair's_order": {"agree": 4, "disagree": 0, "too_close_to_tell": 2}, "mean_difference": -0.03, "mean_absolute_difference_as_percent_of_the_mean_size": 92.3, "mean_absolute_difference_in_changes_between_members_as_percent_of_their_mean_size": 24.2}, "RPBE against r²SCAN+rVV10": {"on_each_member's_sign": {"agree": 0, "disagree": 0, "too_close_to_tell": 4}, "on_each_pair's_order": {"agree": 1, "disagree": 3, "too_close_to_tell": 2}, "mean_difference": -0.04, "mean_absolute_difference_as_percent_of_the_mean_size": 338.5, "mean_absolute_difference_in_changes_between_members_as_percent_of_their_mean_size": 278.8}}}, {"quantity": "the energy for the atom to leave with its ligands, in eV", "methods_and_checks": ["A model of a step in thermal atomic layer etching. Materials and reagents are varied systematically, so this pair needn't be a known or workable etch. Each value is the energy of its equation's right side less the left, so a large positive one is a very unfavourable step. What isn't in square brackets is a gas. Each gas is the one written molecule, though some would condense or form dimers, as those of Al and Ga do strongly. Plane-wave PAW DFT, with no zero-point terms. Learned potentials proposed the structures, r²SCAN+rVV10 converged them, and any other method is a single point on those. RPBE has no dispersion term, so can put a state that dispersion binds, as it does a large adsorbed molecule, far too high. This sort missed our check against the temperatures at which chlorosilanes and TiCl₄ begin to etch fluoride powders, which tests only an order. Over 17 cases, the energy of an atom's whole removal from one flat face in r²SCAN+rVV10 put 28 of 38 like pairs (74%) in the measured order, where the mark was 75% and chance gives 50%. Those cases rest on seven slabs, and no other ligand or sort of surface was tested. With two or more ligands on the atom, one search alone can miss a far lower form. "], "members": [{"member": "1", "note": "[Sn with 1 OH] → [vacancy] + SnF₃(OH).", "r²SCAN+rVV10": 4.85, "HSE06-D3(BJ)": 4.34, "rev-vdW-DF2": 3.58, "RPBE": 1.69, "ωB97M-V": 4.6}, {"member": "2", "note": "[Sn with 2 OH] → [vacancy] + SnF₂(OH)₂.", "r²SCAN+rVV10": 5.12, "HSE06-D3(BJ)": 4.63, "rev-vdW-DF2": 3.87, "RPBE": 1.9, "ωB97M-V": 4.89}, {"member": "3", "note": "[Sn with 3 OH] → [vacancy] + SnF(OH)₃. With 3 OH, 1 OH lies under the surface, and no way there was calculated. So that state's energy isn't that of binding on top.", "r²SCAN+rVV10": 5.45, "HSE06-D3(BJ)": 5.03, "rev-vdW-DF2": 4.3, "RPBE": 2.36, "ωB97M-V": 5.2}, {"member": "4", "note": "[Sn with 4 OH] → [vacancy] + Sn(OH)₄. On the surface SnH₄O₄F₂ is held as an anion, with a Bader charge of -1.2. With 4 OH, 2 OH lie under the surface, and no way there was calculated. So that state's energy isn't that of binding on top. Its own record lists a doubt.", "r²SCAN+rVV10": 5.77, "HSE06-D3(BJ)": 5.42, "rev-vdW-DF2": 4.75, "RPBE": 2.85, "ωB97M-V": 5.52}], "agreement": {"margin": 0.03, "all methods but RPBE": {"on_each_member's_sign": {"agree": 4, "disagree": 0}, "on_each_pair's_order": {"agree": 6, "disagree": 0}}, "all methods": {"on_each_member's_sign": {"agree": 4, "disagree": 0}, "on_each_pair's_order": {"agree": 6, "disagree": 0}}, "HSE06-D3(BJ) against r²SCAN+rVV10": {"on_each_member's_sign": {"agree": 4, "disagree": 0}, "on_each_pair's_order": {"agree": 6, "disagree": 0}, "mean_difference": -0.442, "mean_absolute_difference_as_percent_of_the_mean_size": 8.4, "mean_absolute_difference_in_changes_between_members_as_percent_of_their_mean_size": 17.8}, "rev-vdW-DF2 against r²SCAN+rVV10": {"on_each_member's_sign": {"agree": 4, "disagree": 0}, "on_each_pair's_order": {"agree": 6, "disagree": 0}, "mean_difference": -1.17, "mean_absolute_difference_as_percent_of_the_mean_size": 22.1, "mean_absolute_difference_in_changes_between_members_as_percent_of_their_mean_size": 27.5}, "ωB97M-V against r²SCAN+rVV10": {"on_each_member's_sign": {"agree": 4, "disagree": 0}, "on_each_pair's_order": {"agree": 6, "disagree": 0}, "mean_difference": -0.245, "mean_absolute_difference_as_percent_of_the_mean_size": 4.6, "mean_absolute_difference_in_changes_between_members_as_percent_of_their_mean_size": 1.9}, "RPBE against r²SCAN+rVV10": {"on_each_member's_sign": {"agree": 4, "disagree": 0}, "on_each_pair's_order": {"agree": 6, "disagree": 0}, "mean_difference": -3.1, "mean_absolute_difference_as_percent_of_the_mean_size": 58.5, "mean_absolute_difference_in_changes_between_members_as_percent_of_their_mean_size": 31.4}}}, {"quantity": "the energy of the whole removal from this site, in eV", "methods_and_checks": ["A model of a step in thermal atomic layer etching. Materials and reagents are varied systematically, so this pair needn't be a known or workable etch. Each value is the energy of its equation's right side less the left, so a large positive one is a very unfavourable step. What isn't in square brackets is a gas. Each gas is the one written molecule, though some would condense or form dimers, as those of Al and Ga do strongly. Plane-wave PAW DFT, with no zero-point terms. Learned potentials proposed the structures, r²SCAN+rVV10 converged them, and any other method is a single point on those. RPBE has no dispersion term, so can put a state that dispersion binds, as it does a large adsorbed molecule, far too high. This sort missed our check against the temperatures at which chlorosilanes and TiCl₄ begin to etch fluoride powders, which tests only an order. Over 17 cases, the energy of an atom's whole removal from one flat face in r²SCAN+rVV10 put 28 of 38 like pairs (74%) in the measured order, where the mark was 75% and chance gives 50%. Those cases rest on seven slabs, and no other ligand or sort of surface was tested. With two or more ligands on the atom, one search alone can miss a far lower form. "], "members": [{"member": "1", "note": "[surface] + H₂O → [vacancy] + SnF₃(OH) + HF.", "r²SCAN+rVV10": 4.78, "HSE06-D3(BJ)": 4.22, "rev-vdW-DF2": 3.47, "RPBE": 1.69, "ωB97M-V": 4.49}, {"member": "2", "note": "[surface] + 2 H₂O → [vacancy] + SnF₂(OH)₂ + 2 HF.", "r²SCAN+rVV10": 5.03, "HSE06-D3(BJ)": 4.43, "rev-vdW-DF2": 3.69, "RPBE": 1.95, "ωB97M-V": 4.72}, {"member": "3", "note": "[surface] + 3 H₂O → [vacancy] + SnF(OH)₃ + 3 HF.", "r²SCAN+rVV10": 5.36, "HSE06-D3(BJ)": 4.72, "rev-vdW-DF2": 3.99, "RPBE": 2.29, "ωB97M-V": 5.02}, {"member": "4", "note": "[surface] + 4 H₂O → [vacancy] + Sn(OH)₄ + 4 HF. Its own record lists a doubt.", "r²SCAN+rVV10": 5.71, "HSE06-D3(BJ)": 5.04, "rev-vdW-DF2": 4.31, "RPBE": 2.65, "ωB97M-V": 5.34}], "agreement": {"margin": 0.03, "all methods but RPBE": {"on_each_member's_sign": {"agree": 4, "disagree": 0}, "on_each_pair's_order": {"agree": 6, "disagree": 0}}, "all methods": {"on_each_member's_sign": {"agree": 4, "disagree": 0}, "on_each_pair's_order": {"agree": 6, "disagree": 0}}, "HSE06-D3(BJ) against r²SCAN+rVV10": {"on_each_member's_sign": {"agree": 4, "disagree": 0}, "on_each_pair's_order": {"agree": 6, "disagree": 0}, "mean_difference": -0.618, "mean_absolute_difference_as_percent_of_the_mean_size": 11.8, "mean_absolute_difference_in_changes_between_members_as_percent_of_their_mean_size": 11.9}, "rev-vdW-DF2 against r²SCAN+rVV10": {"on_each_member's_sign": {"agree": 4, "disagree": 0}, "on_each_pair's_order": {"agree": 6, "disagree": 0}, "mean_difference": -1.36, "mean_absolute_difference_as_percent_of_the_mean_size": 26.0, "mean_absolute_difference_in_changes_between_members_as_percent_of_their_mean_size": 9.6}, "ωB97M-V against r²SCAN+rVV10": {"on_each_member's_sign": {"agree": 4, "disagree": 0}, "on_each_pair's_order": {"agree": 6, "disagree": 0}, "mean_difference": -0.328, "mean_absolute_difference_as_percent_of_the_mean_size": 6.3, "mean_absolute_difference_in_changes_between_members_as_percent_of_their_mean_size": 8.7}, "RPBE against r²SCAN+rVV10": {"on_each_member's_sign": {"agree": 4, "disagree": 0}, "on_each_pair's_order": {"agree": 6, "disagree": 0}, "mean_difference": -3.08, "mean_absolute_difference_as_percent_of_the_mean_size": 58.9, "mean_absolute_difference_in_changes_between_members_as_percent_of_their_mean_size": 3.2}}}, {"quantity": "the energy of the whole removal from the bulk crystal, in eV", "methods_and_checks": ["A model of a step in thermal atomic layer etching. Materials and reagents are varied systematically, so this pair needn't be a known or workable etch. Each value is the energy of its equation's right side less the left, so a large positive one is a very unfavourable step. What isn't in square brackets is a gas. Each gas is the one written molecule, though some would condense or form dimers, as those of Al and Ga do strongly. Plane-wave PAW DFT, with no zero-point terms. Learned potentials proposed the structures, r²SCAN+rVV10 converged them, and any other method is a single point on those. RPBE has no dispersion term, so can put a state that dispersion binds, as it does a large adsorbed molecule, far too high. This sort missed our check against the temperatures at which chlorosilanes and TiCl₄ begin to etch fluoride powders, which tests only an order. Over 17 cases, the energy of an atom's whole removal from one flat face in r²SCAN+rVV10 put 28 of 38 like pairs (74%) in the measured order, where the mark was 75% and chance gives 50%. Those cases rest on seven slabs, and no other ligand or sort of surface was tested. With two or more ligands on the atom, one search alone can miss a far lower form. "], "members": [{"member": "1", "note": "[Sn's share of the crystal] + H₂O → SnF₃(OH) + HF.", "r²SCAN+rVV10": 2.35, "HSE06-D3(BJ)": 1.92, "rev-vdW-DF2": 1.66, "RPBE": 0.52, "ωB97M-V": 2.16}, {"member": "2", "note": "[Sn's share of the crystal] + 2 H₂O → SnF₂(OH)₂ + 2 HF.", "r²SCAN+rVV10": 2.6, "HSE06-D3(BJ)": 2.13, "rev-vdW-DF2": 1.88, "RPBE": 0.77, "ωB97M-V": 2.38}, {"member": "3", "note": "[Sn's share of the crystal] + 3 H₂O → SnF(OH)₃ + 3 HF.", "r²SCAN+rVV10": 2.93, "HSE06-D3(BJ)": 2.42, "rev-vdW-DF2": 2.18, "RPBE": 1.11, "ωB97M-V": 2.68}, {"member": "4", "note": "[Sn's share of the crystal] + 4 H₂O → Sn(OH)₄ + 4 HF. Its own record lists a doubt.", "r²SCAN+rVV10": 3.27, "HSE06-D3(BJ)": 2.74, "rev-vdW-DF2": 2.5, "RPBE": 1.47, "ωB97M-V": 3.01}], "agreement": {"margin": 0.03, "all methods but RPBE": {"on_each_member's_sign": {"agree": 4, "disagree": 0}, "on_each_pair's_order": {"agree": 6, "disagree": 0}}, "all methods": {"on_each_member's_sign": {"agree": 4, "disagree": 0}, "on_each_pair's_order": {"agree": 6, "disagree": 0}}, "HSE06-D3(BJ) against r²SCAN+rVV10": {"on_each_member's_sign": {"agree": 4, "disagree": 0}, "on_each_pair's_order": {"agree": 6, "disagree": 0}, "mean_difference": -0.485, "mean_absolute_difference_as_percent_of_the_mean_size": 17.4, "mean_absolute_difference_in_changes_between_members_as_percent_of_their_mean_size": 11.0}, "rev-vdW-DF2 against r²SCAN+rVV10": {"on_each_member's_sign": {"agree": 4, "disagree": 0}, "on_each_pair's_order": {"agree": 6, "disagree": 0}, "mean_difference": -0.733, "mean_absolute_difference_as_percent_of_the_mean_size": 26.3, "mean_absolute_difference_in_changes_between_members_as_percent_of_their_mean_size": 8.7}, "ωB97M-V against r²SCAN+rVV10": {"on_each_member's_sign": {"agree": 4, "disagree": 0}, "on_each_pair's_order": {"agree": 6, "disagree": 0}, "mean_difference": -0.23, "mean_absolute_difference_as_percent_of_the_mean_size": 8.3, "mean_absolute_difference_in_changes_between_members_as_percent_of_their_mean_size": 7.8}, "RPBE against r²SCAN+rVV10": {"on_each_member's_sign": {"agree": 4, "disagree": 0}, "on_each_pair's_order": {"agree": 6, "disagree": 0}, "mean_difference": -1.82, "mean_absolute_difference_as_percent_of_the_mean_size": 65.3, "mean_absolute_difference_in_changes_between_members_as_percent_of_their_mean_size": 3.2}}}]}